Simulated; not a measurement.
{"formula": "ZrZn2", "space_group": "Fd-3m", "property": "sound speeds, the Debye temperature, and rough estimates of the thermal conductivity", "method": {"name": "Christoffel's equation for sound, starting from the crystal as relaxed in r²SCAN+rVV10", "program": "dft", "run_in": "r²SCAN+rVV10", "by_quantity": ["Debye temperature, longitudinal speed of sound, transverse speed of sound: r²SCAN+rVV10, from the elastic constants"], "in_general": "The elastic constants, from strained cells in the ground state's own method, give the speeds and the Debye temperature. Cahill's model gives the conductivity of a glass, and Slack's formula a rough one for the crystal, with no scattering calculated and the anharmonicity guessed from Poisson's ratio. In our test on 51 measured crystals, with r²SCAN's elastic constants, Slack's was typically off by a factor of 2.6, either way. The ground state's own program gives the stresses. Our own scripts fit the elastic constants to them, and apply the published formulas."}, "values": {"longitudinal_sound_speed_of_a_polycrystal_in_km/s": 5.39, "shear_sound_speed_of_a_polycrystal_in_km/s": 3.17, "Debye_mean_of_the_sound_speeds_in_km/s": 3.51, "highest_sound_speed_in_any_direction_in_km/s": 5.42, "lowest_sound_speed_in_any_direction_in_km/s": 3.1, "acoustic_impedance_of_a_polycrystal_in_MRayl": 40.4, "Debye_temperature_from_the_elastic_constants_in_K": 412, "least_lattice_thermal_conductivity_at_300_K_by_Cahill's_model_in_W/(m_K)": 0.9, "lattice_thermal_conductivity_at_300_K_by_Slack's_formula_in_W/(m_K)": null}, "structure": {"origin_choice": 2, "cell": {"a": 7.326}, "sites": [["Zr", "8a", 0.125, 0.125, 0.125], ["Zn", "16d", 0.5, 0.5, 0.5]], "relaxed_in": "r²SCAN+rVV10", "starting_structure": "a measured one from the Crystallography Open Database"}, "notes_on_the_results": {"notes": ["Sound, from the elastic constants by the DFT code's r²SCAN+rVV10: in a polycrystal 5.39 km/s lengthwise and 3.17 in shear, from a bulk modulus of 117 GPa, a shear modulus of 75.5 GPa and a density of 7.50 g/cm³. Its acoustic impedance is 40.4 MRayl.", "The three waves' speeds in km/s are 5.33, 3.22 and 3.22 along a. Over all directions they range from 3.10 to 5.42.", "Debye temperature: 412 K, from a mean speed of 3.51 km/s, which is over the single crystal's directions and weights the slowest waves most.", "Cahill's model gives 0.90 W/(m K) at 300 K for the conductivity that its lattice would have as a glass, which is roughly the least that it could have.", "In r²SCAN+rVV10 it is a metal, whose electrons carry and scatter heat, so Slack's estimate is left out."]}, "run_times": {"this_calculation": ["r²SCAN+rVV10 relaxation in a fixed cell for the elastic constants, 3 runs (6 atoms, 13×13×13 k-mesh, spin-polarised): from 11 s (1 step) to 2.1 min (3 steps) on 16 vCPUs, summing to 3.5 min."]}}